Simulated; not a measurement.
{"formula": "HfMn2Si2", "space_group": "I4/mmm", "property": "magnetic moments under pressure", "method": {"name": "r²SCAN, from cells of slightly less and more volume with the shape and atoms relaxed, at 0 K", "program": "dft", "known_error": "In our tests of r²SCAN on three strongly magnetic metals, the net moment's fall with pressure was within 12% of the measured one in two of them, but three times too small in YFe₂, and in 29 crystals whose d ln m/d ln V was 1 or more, another meta-GGA found no magnetic order in half, and typically differed by a factor of two in the rest."}, "notes": ["r²SCAN can give V, Cr or Mn moments that are too large, or that the real metal lacks, and may then make it far too soft. In one test, on ten metals in which a third or more of the atoms were of those elements and had at least 1 μB, three bulk moduli were 24 to 43% below the measured ones, and the rest within 18%.", "The values leave out spin–orbit coupling.", "The remaining notes are on the crystal's structure and ground state.", "r²SCAN can give a metal moments that are too large, or that the real one lacks, and can choose the wrong order."], "structure": {"cell": {"a": 3.701, "c": 10.368}, "sites": [["Hf", "2a", 0, 0, 0], ["Mn", "4d", 0, 0.5, 0.25], ["Si", "4e", 0, 0, 0.3888]], "relaxed_in": "r²SCAN", "starting_structure": "a calculated one from the Open Quantum Materials Database"}, "values": {"log_moment_slope_with_log_volume": 1.39, "hydrostatic_bulk_modulus_GPa": 163}, "ground_state": {"method": "r²SCAN", "program": "dft", "energy_above_hull_meV_per_atom": 18, "magnetic_order": "ferromagnetic"}, "notes_on_the_results": {"notes": ["With 2% less and more volume (steps of 0.02 in ln V), and the shape and atoms relaxed, in the same magnetic order, the pressure changes by +3.44 and −3.10 GPa, which is a bulk modulus of 163 GPa. Each 1% of volume changes a by 0.31% and c by 0.37%.", "The integral of the spin density's size, which is 1.07 μB per atom, changes by −2.67% when squeezed and by +2.89% when stretched, so d ln m/d ln V is 1.39. The net moment changes by −0.079 and +0.089 μB per formula unit."]}, "run_times": {"this_property": ["r²SCAN relaxation in a fixed cell, 5 runs (5 atoms, 1,200 k-points, spin-polarised): from 4 s (1 step) to 11 s (3 steps) on 16 vCPUs, summing to 38 s."]}}